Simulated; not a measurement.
{"film": "amorphous Al₂SiO₅", "guest": "Ag", "charge": "0", "method": "Plane-wave PAW DFT in our DFT code, at Γ, in fixed periodic cells with one added atom of the guest. Many starts were proposed by a learned potential, and r²SCAN found every structure here, with a cutoff of 330 eV, coarse grids and a held total spin. Energies are single points at those structures, with a free spin and the program's search for lower electronic states, in r²SCAN, r²SCAN+rVV10 and PBEsol at 570 eV, and in HSE06 and DD-PBE0 at 510 eV. (The cutoffs are smooth, and the program's warnings quote their upper ends, 10% higher.) Another method may prefer another site, spin or path than r²SCAN's. DD-PBE0 is PBE0 with 1/ε∞ of exact exchange, here 0.39. A full shell with a wide gap was tested for a magnetic state only in r²SCAN. There is no spin–orbit coupling, and no thermal or zero-point term. A cell's highest filled and lowest empty Kohn–Sham levels are given where they lie at the guest, shifted for its images, which can put them outside the gap.", "cells": "The film is modelled by 6 periodic cells, with no surface, which were chosen from 8 for a low energy, a wide gap and few dangling bonds. First the learned potential PET-MAD-S 1.6 quenched them from the melt at a median rate of about 70 K/ps, with springs to keep hot anions from pairing. r²SCAN, in an earlier build of our DFT code, then aged each by keeping whichever of over 100 local disturbances lowered it, and r²SCAN+rVV10 relaxed it to zero stress. This record uses 2 of them.", "check_against_measurements": "This film and charge haven't been checked. In the method's main check, which it missed, singly charged ions' barriers in SiO₂ and As₂Se₃ were about a quarter too low. Six looser comparisons were from 56% too low to 31% too high, and four disputed or doubtful measurements were missed by factors of 2 to 9.", "known_errors": "Cells' barriers scatter by a median 21% of their mean. A missed chain leaves a barrier too high, and a missed site too low. Searched twice as hard from another seed, 11 barriers under 2.8 eV moved by a mean of 7% (37% at worst). Higher ones are usually too high: 11 moved by a mean of 12% (39% at worst), mostly downwards. The RPA, at r²SCAN's structures, differed from 113 full shells' barriers by a mean of 4%, and VASP's r²SCAN from 14 barriers by 1%. In cells four times as large, 9 barriers at charge +1 moved by a mean of 1.4%, and 3 other saddles weren't found again. Real films have rarer and deeper traps, and other defects, than a few small cells do.", "film_alone": {"atoms_in_a_cell": {"Al": 28, "O": 70, "Si": 14}, "density_g_per_cm3": 2.85, "r²SCAN_permittivity_at_Γ_as_a_median_of_three_cells": {"static": 6.53, "optical": 2.55}, "gap_at_Γ_eV": {"r²SCAN": 4.64, "r²SCAN+rVV10": 4.55, "PBEsol": 3.92, "HSE06": 5.75, "DD-PBE0": 7.94}}, "definitions": "A cell's barrier is the highest top on the lowest chain of hops found that takes the guest from its lowest site to a site at least 10 Å away, and counts from the lowest site. The search, in r²SCAN, pulled the guest from the low sites in many directions, ran elastic bands between some of them, converged the saddles that mattered, and relaxed to both sides of each. The other methods were run only at the first site and r²SCAN's one or two highest tops, so they can miss their own highest. It's that atom's own barrier, with no field and no other defect. The charge is the whole cell's, and the barrier has no correction for its images. The film's strain energy is that of its atoms as they stand, with the guest taken away, over the untouched film. Its lasting change compares the last site with the first, each emptied and relaxed. Two of the film's atoms count as bonded up to 0.33 Å over their covalent radii's sum, unless both are Si, Ge, B or P and they share two or more N, O or C neighbours. A bond is listed as broken or made only if their distance also changes by over 0.5 Å, and a metal's contacts with metals, Si or Ge aren't listed.", "this_charge's_mean_energy_over_the_stablest_at_mid-gap_eV": {"r²SCAN": 1.46, "HSE06": 1.9}, "mean_barrier_eV": {"r²SCAN+rVV10": 2.16, "PBEsol": 1.83, "DD-PBE0": 2.21}, "methods_spread_percent_of_r²SCAN's": 17, "methods_agree_on_the_cells'_order": true, "rates": {"about": "log₁₀ of the rate a second of such a move, from each method's mean barrier, with an assumed prefactor of 10¹³ a second, no field, and the film and the charge unchanged. An error of 0.2 eV is 1.5 powers of ten at 400 °C.", "100 °C": {"r²SCAN": -16.4, "r²SCAN+rVV10": -16.2, "PBEsol": -11.7, "HSE06": -16.4, "DD-PBE0": -16.8, "r²SCAN's_slowest_and_fastest_cells": [-19.6, -13.1]}, "400 °C": {"r²SCAN": -3.3, "r²SCAN+rVV10": -3.2, "PBEsol": -0.7, "HSE06": -3.3, "DD-PBE0": -3.5, "r²SCAN's_slowest_and_fastest_cells": [-5.1, -1.5]}}, "by_cell": {"cell 1": {"search": "141 pulls and 11 bands met 35 sites and 6 converged saddles, in 4,233 force calls, of which the last 3,668 gained little or nothing.", "barrier_eV": {"r²SCAN": 1.93, "r²SCAN+rVV10": 1.94, "PBEsol": 1.66, "HSE06": 1.9, "DD-PBE0": 1.85}, "r²SCAN": {"lowest_site": {"film's_bonds_changed": "none", "neighbours_Å": "O 2.35, O 2.53, O 2.55, O 2.60, O 2.67", "guest's_Bader_charge_e": 0.52, "cell's_moment_μB": 1.0, "guest's_Hirshfeld_moment_μB": 0.18, "film's_strain_energy_eV": 0.13}, "highest_top": {"distance_from_the_lowest_site_Å": 2.6, "film's_bonds_changed_since_then": "none", "neighbours_Å": "O 2.15, O 2.32, O 2.46, O 2.46", "guest's_Bader_charge_e": 0.47, "cell's_moment_μB": 1.0, "guest's_Hirshfeld_moment_μB": 0.15, "film's_strain_energy_eV": 0.82, "atoms_within_3.6_Å_of_the_guest_xyz": "O -0.12 0.56 -2.08; O 0.81 -0.49 2.11; O -1.91 0.58 1.42; O -1.76 -1.71 -0.20; Si 1.70 -1.57 1.36; Si 1.13 1.66 -1.94; Si -2.68 -0.65 0.63; O 2.38 1.08 -1.12; O 0.77 -2.73 0.62; Al -0.44 0.50 2.83; O 2.74 -1.10 0.24; O 0.52 3.00 -1.24; O -0.66 2.32 2.37; Si 3.28 -0.29 -1.05; Si -1.39 0.97 -3.01"}, "hops": [{"top_eV": 1.93, "neighbours_at_the_top_Å": "O 2.15, O 2.32, O 2.46, O 2.46", "next_site_eV": 0.28, "neighbours_there_Å": "O 2.28, O 2.38, O 2.52, O 2.61, O 2.70", "guest_moves_Å": 5.3, "film's_largest_move_Å": 0.1}, {"top_eV": 1.35, "neighbours_at_the_top_Å": "O 2.12, O 2.21, O 2.45", "next_site_eV": 0.21, "neighbours_there_Å": "O 2.23, O 2.59, Al 2.63, O 2.63, Al 2.94", "guest_moves_Å": 5.9, "film's_largest_move_Å": 0.3, "lesser_sites_passed": 1}], "film's_bonds_changed_at_the_end": "none", "lasting_change_in_the_film_eV": 0.0}}, "cell 2": {"search": "155 pulls and 4 bands met 49 sites and 12 converged saddles, in 4,474 force calls, of which the last 3,668 gained little or nothing.", "barrier_eV": {"r²SCAN+rVV10": 2.39, "PBEsol": 2.0, "HSE06": 2.46, "DD-PBE0": 2.57}, "r²SCAN": {"lowest_site": {"film's_bonds_changed": "none", "neighbours_Å": "O 2.38, O 2.69, Al 2.84", "guest's_Bader_charge_e": 0.11, "cell's_moment_μB": 1.0, "guest's_Hirshfeld_moment_μB": 0.35, "highest_filled_level": {"over_the_film's_valence_edge_eV": 2.87, "share_on_the_guest": 0.38}, "film's_strain_energy_eV": 0.52, "atoms_within_3.6_Å_of_the_guest_xyz": "O -1.75 -1.57 0.39; O 1.14 0.94 2.24; Al -0.41 2.78 -0.42; O 0.63 -2.14 -1.75; O -0.05 0.10 -2.87; O 1.29 2.57 -0.17; Al -2.81 -0.22 0.70; O 2.37 -0.35 -1.85; O 2.34 -1.28 1.50; Al -0.40 1.69 2.52; Si 1.17 -0.97 -2.71; O -1.05 2.37 -1.98; Al 0.99 -2.44 2.00; O 0.36 -3.25 0.65; O -0.91 2.97 1.34; Si -1.34 1.10 -2.91; O -2.98 1.51 0.80; Si 2.45 0.07 2.49"}, "highest_top": {"distance_from_the_lowest_site_Å": 9.7, "film's_bonds_changed_since_then": "none", "neighbours_Å": "O 2.28, O 2.33, O 2.53, Al 2.56, O 2.61, Al 2.61", "guest's_Bader_charge_e": 0.04, "cell's_moment_μB": 1.0, "guest's_Hirshfeld_moment_μB": 0.27, "highest_filled_level": {"over_the_film's_valence_edge_eV": 3.42, "share_on_the_guest": 0.29}, "film's_strain_energy_eV": 1.28}, "hops": [{"top_eV": 2.27, "neighbours_at_the_top_Å": "O 2.24, O 2.34, O 2.45, O 2.50", "next_site_eV": 0.27, "neighbours_there_Å": "O 2.50, Al 2.80", "guest_moves_Å": 5.4, "film's_largest_move_Å": 0.3}, {"top_eV": 1.77, "neighbours_at_the_top_Å": "O 2.40, O 2.44, O 2.51, Al 2.64, Al 2.67", "next_site_eV": 1.62, "neighbours_there_Å": "O 2.40, O 2.45, Al 2.58, O 2.67, Al 2.71", "guest_moves_Å": 4.4, "film's_largest_move_Å": 0.3}, {"neighbours_at_the_top_Å": "O 2.28, O 2.33, O 2.53, Al 2.56, O 2.61, Al 2.61", "next_site_eV": 0.0, "neighbours_there_Å": "O 2.38, O 2.69, Al 2.84", "guest_moves_Å": 4.6, "film's_largest_move_Å": 0.4}], "film's_bonds_changed_at_the_end": "none", "lasting_change_in_the_film_eV": 0.0}}}, "doubts": ["Some of these results are doubtful; see the notes after them."], "notes_on_the_results": {"doubts": ["At the lowest site in cell 1, in PBEsol, an electron lies in the film, away from the guest.", "At the lowest site in cell 1, in r²SCAN, r²SCAN+rVV10 and HSE06, much of the spin lies in the film, away from the guest.", "At the lowest site in cell 1, the program questions the state or energy in HSE06 (gap_may_close).", "At the highest top in cell 1, in r²SCAN, r²SCAN+rVV10, PBEsol and HSE06, an electron lies in the film, away from the guest.", "At the highest top in cell 1, the program questions the state or energy in HSE06 (gap_may_close)."]}, "run_times": ["further relaxations at one charge, in r²SCAN at the searches' cutoff, in our DFT code, 2 runs (113 atoms): 67 to 124 s each on one H100.", "a stretch of the search for hops, in r²SCAN at the searches' cutoff, in our DFT code, 2 runs (113 atoms): 743 to 762 s each on one H100.", "bands that could complete a lower chain, in r²SCAN at the searches' cutoff, in our DFT code (113 atoms): 16 s on one H100.", "single points in r²SCAN, with the search for lower states, in our DFT code, 4 runs (112 to 113 atoms): 100 to 451 s each on 8 vCPUs (AMD EPYC 9755).", "single points in r²SCAN, then r²SCAN+rVV10, then PBEsol, with the search for lower states, in our DFT code, 5 runs (113 atoms): 150 to 258 s each on 8 vCPUs (AMD EPYC 9755).", "single points in HSE06, then DD-PBE0, with the search for lower states, in our DFT code, 5 runs (113 atoms): 22 to 52 s each on one H100.", "relaxations of the film with the guest taken out, in r²SCAN at the searches' cutoff, in our DFT code, 2 runs (112 atoms): 127 to 131 s each on 4 vCPUs (AMD EPYC 9755)."]}